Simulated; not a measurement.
{"formula": "BiVO4", "space_group": "I4_1/a", "property": "point defect", "of": {"defect": "V on Bi's site"}, "method": {"name": "HSE06 supercell at one k-point, with the atoms held where r²SCAN left them after a search in PBEsol, and corrected for its size", "program": "VASP 6.6.1, with our DFT code for the band gap and the permittivities, and pydefect 0.10.1 for the correction", "known_error": "This sort of defect wasn't checked systematically, but donors' levels deeper than 0.1 eV were 0.3 eV from measured ones on average, and anion vacancies' 0.5 eV."}, "notes": ["Charges from +2 to −4 were calculated, in a supercell of 60 atoms whose images lie 10.0 Å apart. There, at one mean-value k-point, away from Γ, VASP relaxed 37 defect structures with PBEsol, and then, with r²SCAN, the best at each charge that the defect held. A relaxation stops, often at its first step in the second functional, once it is predicted to gain under 4 meV more in the first or 8 meV in the second, and that gain is counted. One that runs out of steps may have up to 50 meV left. The size correction (after Kumagai and Oba) uses a static permittivity of 67 to 90 by axis.", "Where V has a partly filled d or f shell, its levels are less sure, since its structures and spins are r²SCAN's, and a hybrid too can misplace such a shell.", "In such a compound of Bi and V, HSE06's gap may be too wide as well as too narrow, and the levels' depths err with it.", "The remaining notes are on the crystal's structure and ground state.", "With spin–orbit coupling a gap in r²SCAN is usually too narrow, so it needn't be nearer the real one than the gap without."], "caution": "Some of these results are doubtful; see the notes after them.", "structure": {"origin_choice": 2, "cell": {"a": 5.121, "c": 11.621}, "sites": [["Bi", "4a", 0, 0.25, 0.125], ["V", "4b", 0, 0.25, 0.625], ["O", "16f", 0.1391, 0.0011, 0.7037]], "relaxed_in": "r²SCAN", "starting_structure": "a measured one from the Crystallography Open Database"}, "values": {"host_band_gap_eV": 3.29, "stable_charges": [2, 1, 0, -1], "transition_levels": [{"charges": "+2/+1", "above_valence_band_eV": 0.76, "below_conduction_band_eV": 2.53}, {"charges": "+1/0", "above_valence_band_eV": 1.33, "below_conduction_band_eV": 1.95}, {"charges": "0/-1", "above_valence_band_eV": 2.29, "below_conduction_band_eV": 0.99}]}, "ground_state": {"method": "r²SCAN", "program": "our DFT code", "energy_above_hull_meV_per_atom": 0, "magnetic_order": "none"}, "notes_on_the_results": {"notes": ["VASP then ran HSE06 on four of the defect's structures and on the perfect cell, with the atoms held. Those are the states that were stable in r²SCAN or might become so, and the hybrid hasn't tested any other charge. The valence-band top is the perfect cell's highest level, moved by r²SCAN's step from its k-point to the true top, and the gap of 3.3 eV is HSE06's by our DFT code. These values leave out spin–orbit coupling, which narrows the ground state's gap by 0.14 eV.", "As the Fermi level rises through the gap, the defect's charge goes from +2 to +1, then 0, then −1. (+2/+1) lies 0.76 eV above the valence-band top and 2.53 eV below the conduction-band bottom. (+1/0) lies 1.33 eV above the valence-band top and 1.95 eV below the conduction-band bottom. (0/−1) lies 2.29 eV above the valence-band top and 0.99 eV below the conduction-band bottom.", "Counting from the valence-band top, the study from r²SCAN's energies, in the same gap, has (+2/+1) at 1.30 eV; (+1/0) at 1.54 eV; (0/−1) at 2.24 eV.", "At a charge of +2, it has 6 O at 1.79 to 2.07 Å, where Bi had 8 O at 2.43 to 2.47 Å (of which 2 O are now 3.11 Å away), and lies 0.5 Å off the site, and 2 O atoms have moved 0.8 to 0.9 Å towards the defect's site. At a charge of +1, with one unpaired electron and 84% of the atoms' spin on one V, it has 6 O at 1.83 to 2.04 Å, where Bi had 8 O at 2.43 to 2.47 Å (of which 2 O are now 3.14 Å away), and lies 0.5 Å off the site, and 2 O atoms have moved 0.6 to 0.8 Å towards the defect's site. At a charge of 0, with two unpaired electrons and 92% of the atoms' spin on one V, it has 7 O at 2.00 to 2.57 Å, where Bi had 8 O at 2.43 to 2.47 Å (of which 1 O is now 2.88 Å away), and lies 0.3 Å off the site. At a charge of −1, with three unpaired electrons and 84% of the atoms' spin on one V, it has 5 O at 2.02 to 2.44 Å, where Bi had 8 O at 2.43 to 2.47 Å (of which 3 O are now 2.64 to 3.00 Å away), and lies 0.5 Å off the site.", "At a charge of +2, HSE06 leaves a force of 0.9 eV/Å, net of any in the perfect cell, on an atom, so that state might gain up to some tenths of an eV by relaxing.", "Places off the site weren't searched at a charge of +2, and so small an ion may lie lower at one. Only the nearest neighbours are listed, so longer bonds may be left out.", "The remaining notes are on the crystal's structure and ground state.", "The crystal's relaxation began in space group C2/c with 12 atoms in the primitive cell, and ended within 0.03 Å of the higher symmetry of space group I4_1/a.", "Without spin–orbit coupling, a wide gap in r²SCAN of an oxide of Bi is typically within about 10% of the measured edge of absorption."]}, "run_times": {"this_property": ["Our DFT code, r²SCAN single point (12 atoms, 75 k-points): 6 s on 4 vCPUs (AMD EPYC).", "Our DFT code, HSE06 single point with band energies (12 atoms, 75 k-points, bands at 5 k-points): 73 s on 16 vCPUs (AMD EPYC).", "Our DFT code, r²SCAN single point with band energies (12 atoms, 128 k-points, bands at 4 k-points): 7 s on 4 vCPUs (AMD EPYC).", "Our DFT code, r²SCAN DFPT Γ-point phonons, permittivity and Born charges with their ground state (12 atoms, 128 k-points, further k-points of its own for the field's response): 29 s on 16 vCPUs (AMD EPYC).", "Our DFT code, r²SCAN DFPT Γ-point phonons with their ground state (12 atoms, 432 k-points): 52 s on 16 vCPUs (Intel Xeon).", "pydefect, finite-size charge corrections, 38 runs: 2 to 4 s each on 4 vCPUs, summing to 97 s.", "Its runs, timed or not, include those on the perfect crystal, and the semilocal search for the defect's structures."]}}